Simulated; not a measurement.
{"fragment": "Ir(CH2CHCH2)(CH2CHCH)", "formula": "IrC6H9", "covered_by": "AlCl*, 6 in the cell, or 5.9 a nm²", "face": "IrAl(110)", "about": "Part of a network of reactions for the thermal atomic layer deposition of IrAl on itself. The slab was cut from the crystal at rev-vdW-DF2's lattice (a = 3.006 Å), and is 6.5 Å thick, with its lowest 50% of atoms held and Al and Ir outermost. In rev-vdW-DF2 it had the lowest surface energy, by only 1 to 3%, of 8 endings of 5 low-index faces that aren't polar, each in its smallest cell, at chemical potentials midway between those of the film's equilibria with its two neighbouring solids. In rev-vdW-DF2's tests of this slab with Cl, CO and an adatom, a finer k-mesh than the energies' moved an energy of adsorption by up to 0.04 eV (2.2%), a wider cell (where the site was the same) by 0.02 eV (1.0%), and more held layers by 0.08 eV (4.1%), where the percentages are of those energies' mean size.", "method": "Plane-wave PAW DFT in our DFT code. rev-vdW-DF2 made the structures and vibrations, from starts that learned potentials proposed, and r²SCAN+rVV10, optB88-vdW and RPBE are single points on those structures. optB88-vdW is close kin to rev-vdW-DF2, so their agreement shows little. RPBE has no dispersion, so it binds large fragments too weakly, to the slab and to each other. A star marks what is adsorbed. Energies are electronic, with no zero-point energy unless they say so. PET-MAD ran with D3 dispersion. The slab is Al32Ir32, with its lowest 32 atoms held, in a cell of 1.02 nm² by 27.5 Å, with a dipole correction. Its k-mesh is 2×2 shifted for structures and 3×3 for energies, which are extrapolated from a Gaussian smearing of 0.2 eV. Each energy had a search for lower electronic states. rev-vdW-DF2's also tested for a magnet, and the other methods have spin only where it found one. In a bond or a structure the slab's atoms are marked (s) and the layer's (l), and z is from the slab's highest atom under the layer alone. Atoms count as bonded within 1.22 times the sum of their covalent radii plus 0.1 Å, and hollows of different stacking aren't told apart. Wavenumbers are with the slab held still, so by the reduced mass the stretch of a bond to one of its atoms is too low, by up to about half where that atom is much the lighter. The layer is held still too, so the stretch of a heavy atom's bond to one of its light atoms can be several times too low. The layer's copies are spectators, and whatever the equation names is added to them. Every structure has that same count, which stay whole on the slab but are arranged anew, and its energy is taken against the layer alone, as its own search arranged it, which needn't be the lowest way. What is added can squeeze the spectators into the rest of a small cell, which can cost more than on a wide face at this coverage. Only a metal atom that is added, bare or in a complex, may bond to spectators, and not if one of its ligands is their like. Any other bond to one counts as another species, and so as another step. Whether such a layer would form, or last at a process's temperature, isn't tested here.", "the_layer_alone_in_rev-vdW-DF2": {"copies_by_their_bonds": {"Al to 2 Al and 2 Ir": 6}, "contacts_of_bonding_length_between_copies": {"Al–Al": 1, "Al–Cl": 2}}, "known_errors": ["Against 9 binding energies of H, O and small molecules on Ru, Rh and Ir, derived from measurements, the mean absolute error was 0.33 eV (29% of the mean size) in rev-vdW-DF2, 0.49 (43%) in r²SCAN+rVV10, 0.33 (29%) in optB88-vdW and 0.29 (25%) in RPBE. In rev-vdW-DF2, all of them were too strong. RPBE's error is mostly that of NH₃ and two alkanes, which it binds too weakly or not at all. In rev-vdW-DF2, 7 differences between them of over 0.2 eV (0.61 on average) were 25% off, and 100% had the right sign. So rev-vdW-DF2 missed our pass mark (0.2 eV and 25%, with differences under 50% off and 85% right in sign). Trends between faces are barely tested. No measured case had a halogen, a precursor or a large ligand, or was on Mo or a compound.", "In all 26 whole reactions that were checked against tabulated enthalpies (of metal halides, carbonyls and RuO₄), all four methods put the way from the gaseous precursor to the film too far uphill, by a mean 1.6 to 1.9 eV a molecule (47% to 57% of the mean size). Their spread doesn't show this error, and how it's shared among the steps is unknown.", "That check is of clean faces. Among spectators only two values were checked, water's binding among O on Ru and CO's barrier to burning among O on Rh (with 0.44 of a layer, against the measured 0.5), and the mean absolute error was 0.18 eV (20% of the mean size) in rev-vdW-DF2, 0.33 (37%) in r²SCAN+rVV10, 0.18 (21%) in optB88-vdW and 0.27 (30%) in RPBE. These are too few for a pass.", "A lower arrangement may exist. A fragment that is no step's reactant has seldom had such a start.", "Of 161 random states and tops on covered faces, a search twice as long from another seed found one lower by over 0.1 eV for 29 (18%), by 1.12 eV at most, and only a higher one for 25. It found one for 1 of the 2 that had none.", "In 14 random cases with no spin in the narrower cells, VASP's r²SCAN+rVV10 gave the saddles' heights over their two ends within 0.008 eV of this program's on average (1.0% of their mean size), and 0.04 eV at worst."], "search": "The learned potential PET-MAD relaxed 72 starts, and then 32 changes to the lowest. Some were set aside, as it bonded to a spectator (23 starts); a spectator broke up (18 starts); a spectator rose out of contact with the slab (4 starts). Another learned potential relaxed the lowest again. DFT relaxed 4 of the proposed structures.", "reaction": "Ir(solid) + 6 CH4(g) → Ir(CH2CHCH2)(CH2CHCH)* + 7.5 H2(g)", "its_energy_eV": {"covered": {"rev-vdW-DF2": 7.77, "r²SCAN+rVV10": 8.44, "optB88-vdW": 7.8, "RPBE": 10.65, "range": "2.88 eV, 33% of their mean size (0.67 eV without RPBE)", "signs": "agree"}, "clean": {"rev-vdW-DF2": 4.98, "r²SCAN+rVV10": 5.38, "optB88-vdW": 4.99, "RPBE": 6.85}}, "rise_from_the_clean_face_eV": {"rev-vdW-DF2": 2.79, "r²SCAN+rVV10": 3.06, "optB88-vdW": 2.81, "RPBE": 3.8, "range": "1.01 eV, 32% of their mean size (0.27 eV without RPBE)", "signs": "agree"}, "in_rev-vdW-DF2": {"bonded": "Ir to 2 Al and 1 Ir; C to 1 Ir (×3); Ir to a spectator's Al (×2)", "bonded_on_the_clean_face": "Ir to 2 Al and 2 Ir; C to 1 Ir (×3)", "bonds_to_the_slab_Å": {"Ir1–Al(s)": [2.61, 2.75], "Ir1–Ir(s)": [2.85], "C10–Ir(s)": [2.08], "C12–Ir(s)": [2.29], "C14–Ir(s)": [2.15]}, "own_bonds_Å": {"Ir1–C2": 2.26, "Ir1–C5": 2.19, "C2–C5": 1.43, "Ir1–C7": 2.25, "C5–C7": 1.42, "Ir1–C10": 2.16, "C10–C12": 1.47, "C12–C14": 1.42}, "bader_charge_e": -1.84, "bader_charges_e": {"Ir1": -1.26, "C2": -0.13, "C5": -0.1, "C7": -0.08, "C10": -0.26, "C12": -0.16, "C14": -0.14}, "work_function_eV": {"the_layer_alone": 5.34, "with_it": 4.18}, "wavenumbers_cm-1": "79 100 113 136 138 171 192 307 319 329 358 378 398 456 539 555 609 745 752 787 881 895 916 921 943 953 960 985 999 1059 1153 1173 1205 1244 1321 1370 1393 1442 1465 2964 2972 3009 3034 3052 3084 3117 3131 3221", "to_the_nearest_spectators_Å": ["Ir1–Al(l) 2.47", "Ir1–Al(l) 2.61", "H16–Cl(l) 2.25", "H16–Al(l) 2.28"], "structure_Å": "Ir1 0.00 0.00 2.08; C2 -1.61 -0.14 3.65; H3 -2.54 0.40 3.47; H4 -1.76 -1.16 4.01; C5 -0.48 0.59 4.14; H6 -0.53 1.65 4.41; C7 0.76 -0.10 4.19; H8 1.67 0.46 4.41; H9 0.79 -1.15 4.49; C10 2.06 -0.60 1.83; H11 2.32 -1.47 2.44; C12 3.12 0.42 1.92; H13 4.07 0.11 2.38; C14 2.81 1.81 1.98; H15 1.78 2.08 2.25; H16 3.56 2.40 2.47; Al(s) -1.19 -0.90 -0.07; Al(s) 0.66 1.49 -0.13; Ir(s) 1.52 -0.91 -0.16; Ir(s) 3.25 1.50 -0.10; Al(l) -0.28 -2.45 1.97; Al(l) -0.65 2.52 1.91; Cl(l) 5.38 2.69 3.77; Al(l) 4.53 4.47 2.39"}, "doubts": ["Some of these results are doubtful; see the notes after them."], "notes_on_the_results": {"doubts": ["In rev-vdW-DF2 1 of 4 starts of Ir(CH2CHCH2)(CH2CHCH)* didn't stay as they were. The lowest of those bonded to a spectator, or changed or pushed off one, 0.55 eV above the given state."]}, "run_times": ["a search for a fragment's layers with the learned potential PET-MAD (86 atoms): 1,811 s on 16 vCPUs (AMD EPYC).", "anneals by molecular dynamics, and relaxations with a learned potential, and not DFT (76 atoms): 83 s on one shared H100.", "relaxations with a learned potential, and not DFT, 2 runs (76 to 92 atoms): 1 s each on one shared H100.", "rev-vdW-DF2 relaxation of a slab in our DFT code, 9 runs (76 to 92 atoms): 79 to 384 s each on 16 vCPUs (AMD EPYC, Intel Xeon).", "rev-vdW-DF2 single point on a slab in our DFT code, with a search for lower electronic states, 4 runs (76 to 92 atoms): 20 to 599 s each on 16 vCPUs (AMD EPYC, Intel Xeon).", "a search for a fragment's poses with the learned potential PET-MAD (80 atoms): 501 s on 16 vCPUs (Intel Xeon).", "a search for a fragment's poses among spectators with the learned potential PET-MAD (92 atoms): 462 s on 16 vCPUs (Intel Xeon).", "r²SCAN+rVV10 single point on a slab in our DFT code, with a search for lower electronic states, 2 runs (76 to 92 atoms): 161 to 225 s each on 16 vCPUs (AMD EPYC, Intel Xeon).", "optB88-vdW single point on a slab in our DFT code, with a search for lower electronic states, 2 runs (76 to 92 atoms): 41 to 119 s each on 16 vCPUs (AMD EPYC, Intel Xeon).", "RPBE single point on a slab in our DFT code, with a search for lower electronic states, 2 runs (76 to 92 atoms): 25 to 32 s each on 16 vCPUs (AMD EPYC).", "rev-vdW-DF2 force constants of an adsorbate by finite differences in our DFT code, 3 runs (92 atoms): 835 to 1,223 s each on 16 vCPUs (Intel Xeon)."]}